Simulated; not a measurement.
{"formula": "CeGdCu2O2Se2", "space_group": "P4mm", "property": "orbital make-up of the electronic states", "method": {"name": "r²SCAN, with Löwdin's projections of the states", "program": "our DFT code", "known_error": "In our tests on 61 crystals, our DFT code and VASP agreed within 0.05 eV on a centre and 1 point on a share nine times in ten, but another choice of orbitals often changes a share by 10 to 60% of itself, and typically moves a centre by 0.1 eV, or by 0.3 for an early metal's d and 0.7 for a metal's p."}, "notes": ["Our DFT code projects the states on free atoms' orbitals, made orthogonal by Löwdin's method, and our own script averages over energy, so counts and shares are approximate.", "A shell's centre is the mean energy of the middle 80% of its filled states, over all its element's atoms, and its marks are the means around their 10% and 90% points. Its count includes its share of the bonds, so a formally empty shell has one too.", "What a shell has below the lowest energy that is counted, as in the 2s bands of N, O and F, is left out, so its count can be short.", "r²SCAN puts Gd's filled 4f states about 3 eV too high, and its empty ones too low.", "Energies are from the valence-band top, and states are counted down to −12 eV. A shell may have gaps between its marks, so its centre is a mean and needn't be a level. Weight in a distant band can pull a mark far out, and the centre too.", "The shares of the highest filled and the lowest empty state are means over any states that are degenerate with them. Those within 0.3 eV can differ, since a flatter band nearby can outweigh that state.", "The rest of the states lies in shells that aren't named, such as most elements' outer s, or in no orbital, as between the atoms. Most metals' empty p shells aren't projected on, so their neighbours' counts and shares take in part of that weight.", "The d shells of Ce and Gd are wide enough to take in part of the neighbours' states, so their weight in the filled states can be too high.", "The remaining notes are on the crystal's structure and ground state.", "r²SCAN leaves the 4f electron of trivalent Ce at the Fermi level, which can make an insulator a metal. A partly filled 4f shell has several states in r²SCAN, and a calculation can end in one that is up to 0.1 eV per atom above the lowest. r²SCAN binds monovalent Cu in oxides too weakly against divalent Cu and the metal, by about 0.1 eV for each Cu atom in our test against measurement. So it makes Cu₂O unstable against CuO and Cu, though the real one is stable.", "Beside the open 4f shell of trivalent Ce, Eu or Yb, the gap in r²SCAN usually opens at the 4f levels, and was 4 to 8 times too narrow in our tests on five oxides.", "r²SCAN can choose the wrong magnetic order, or give one to a crystal that really has none."], "caution": "The crystal's structure or ground state is in some doubt; see the notes after the results.", "values": {"filled_shells": {"Ce 5d": {"electrons_per_atom": 1.3, "centre_eV": -5.26, "lower_mark_eV": -6.5, "upper_mark_eV": -2.7}, "Ce 4f": {"electrons_per_atom": 1.2, "centre_eV": -0.59, "lower_mark_eV": -4.5, "upper_mark_eV": 0.0}, "Gd 5d": {"electrons_per_atom": 1.3, "centre_eV": -5.28, "lower_mark_eV": -6.5, "upper_mark_eV": -3.0}, "Gd 4f": {"electrons_per_atom": 7.1, "centre_eV": -5.8, "lower_mark_eV": -6.1, "upper_mark_eV": -5.2}, "Cu 3d": {"electrons_per_atom": 9.8, "centre_eV": -3.13, "lower_mark_eV": -4.8, "upper_mark_eV": -1.9}, "O 2p": {"electrons_per_atom": 4.7, "centre_eV": -4.97, "lower_mark_eV": -6.2, "upper_mark_eV": -3.8}, "Se 4p": {"electrons_per_atom": 4.8, "centre_eV": -4.68, "lower_mark_eV": -6.7, "upper_mark_eV": -1.7}}, "shares_within_0.3_eV_of_the_valence_band_top_percent": {"Ce 4f": 94, "Ce 5d": 1, "Se 4p": 1, "O 2p": 1, "Cu 3d": 1, "the rest": 1}, "shares_within_0.3_eV_of_the_conduction_band_bottom_percent": {"Ce 4f": 76, "Ce 5d": 13, "Se 4p": 2, "Cu 3d": 1, "Gd 4f": 1, "Gd 5d": 1, "the rest": 5}, "shares_of_the_highest_filled_state_percent": {"Ce 4f": 92, "Se 4p": 2, "O 2p": 2, "Ce 5d": 2, "Cu 3d": 1, "the rest": 1}, "shares_of_the_lowest_empty_state_percent": {"Ce 4f": 70, "Ce 5d": 18, "Gd 5d": 2, "Cu 3d": 1, "Gd 4f": 1, "O 2p": 1, "the rest": 7}, "other_spins_edge_below_the_valence_band_top_eV": 1.02, "other_spins_edge_above_the_conduction_band_bottom_eV": 0.32, "top_and_bottom_have_opposite_spins": false}, "structure": {"cell": {"a": 3.962, "c": 8.763}, "sites": [["Ce", "1a", 0, 0, 0], ["Gd", "1b", 0.5, 0.5, 0.2715], ["Cu", "2c", 0.5, 0, 0.6347], ["O", "2c", 0.5, 0, 0.1427], ["Se", "1a", 0, 0, 0.4609], ["Se", "1b", 0.5, 0.5, 0.8093]], "relaxed_in": "r²SCAN", "starting_structure": "a calculated one from the Open Quantum Materials Database"}, "ground_state": {"method": "r²SCAN", "program": "our DFT code", "energy_above_hull_meV_per_atom": 27, "magnetic_order": "ferrimagnetic", "kind_of_order_is_decided_in_this_method": false}, "notes_on_the_results": {"notes": ["These states are calculated without spin–orbit coupling, which would split Ce 4f, Gd 4f and Se 4p.", "The remaining notes are on the crystal's structure and ground state.", "The magnetic order is undecided, since the lowest states are too close to rank with confidence.", "A distortion to a lower symmetry shifts atoms by up to 0.02 Å, which is averaged out in the structure that is given."]}, "run_times": {"this_property": ["Our DFT code, r²SCAN single point with density of states (16 atoms, 128 k-points, 686-point k-mesh for the density of states, spin-polarised): 17 min on 16 vCPUs (Intel Xeon).", "Our DFT code, r²SCAN single point with density of states (16 atoms, 330 k-points, 686-point k-mesh for the density of states, spin-polarised): 4.2 min on 32 vCPUs (AMD EPYC).", "Together these used 6.9 vCPU-hours."]}}